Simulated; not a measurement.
{"series": "Loss of Br from BBrZ2 as a radical, in the gas", "what_changes": "the ligand Z, which stays", "about": "These values are gathered from the members' own records, and the series may have further members that aren't given here. A pair of members is compared in the methods that have both. The methods disagree on it if two put it in opposite orders, each by more than any stated margin, and it's otherwise too close to tell if one is within that margin. Signs are counted likewise. A percentage is null where the mean size is within the margin. Agreement between methods doesn't show that they're right.", "quantities": [{"quantity": "the reaction's enthalpy at 298 K, in kJ/mol", "methods_and_checks": ["Single points, in Gaussian bases, on PBE0-D3(BJ) structures, with shared vibrational and spin–orbit terms. CCSD(T) is in a triple-zeta basis, with MP2's correction to quadruple zeta. A member may never have been made. The check that follows covers only the members that are marked as within it. On 36 measured main-group bond enthalpies (nearly all to H, halogens or alkyls, and none of them to Ga or In), ωB97M-V is off by a mean of 10 kJ/mol (3.1%), and passes the marks that were set beforehand."], "members": [{"member": "BH2Br (Z = H)", "ωB97M-V": 442.8, "PBE0-D3(BJ)": 442.6, "r²SCAN-D4": 437.9, "ωB97M(2)": 446.6, "CCSD(T)": 443.0}, {"member": "BMe2Br (Z = Me)", "ωB97M-V": 441.0, "PBE0-D3(BJ)": 436.6, "r²SCAN-D4": 431.5, "ωB97M(2)": 446.9, "CCSD(T)": 444.2}, {"member": "BCl2Br (Z = Cl)", "ωB97M-V": 415.1, "PBE0-D3(BJ)": 410.1, "r²SCAN-D4": 403.3, "ωB97M(2)": 419.5, "CCSD(T)": 414.0}, {"member": "BBr3 (Z = Br)", "ωB97M-V": 410.6, "PBE0-D3(BJ)": 405.6, "r²SCAN-D4": 397.9, "ωB97M(2)": 415.6, "CCSD(T)": 409.3}], "agreement": {"margin": 4.0, "all methods": {"on_each_member's_sign": {"agree": 4, "disagree": 0}, "on_each_pair's_order": {"agree": 4, "disagree": 0, "too_close_to_tell": 2}}, "PBE0-D3(BJ) against ωB97M-V": {"on_each_member's_sign": {"agree": 4, "disagree": 0}, "on_each_pair's_order": {"agree": 5, "disagree": 0, "too_close_to_tell": 1}, "mean_difference": -3.65, "mean_absolute_difference_as_percent_of_the_mean_size": 0.9, "mean_absolute_difference_in_changes_between_members_as_percent_of_their_mean_size": 12.2}, "r²SCAN-D4 against ωB97M-V": {"on_each_member's_sign": {"agree": 4, "disagree": 0}, "on_each_pair's_order": {"agree": 5, "disagree": 0, "too_close_to_tell": 1}, "mean_difference": -9.73, "mean_absolute_difference_as_percent_of_the_mean_size": 2.3, "mean_absolute_difference_in_changes_between_members_as_percent_of_their_mean_size": 21.0}, "ωB97M(2) against ωB97M-V": {"on_each_member's_sign": {"agree": 4, "disagree": 0}, "on_each_pair's_order": {"agree": 4, "disagree": 0, "too_close_to_tell": 2}, "mean_difference": 4.77, "mean_absolute_difference_as_percent_of_the_mean_size": 1.1, "mean_absolute_difference_in_changes_between_members_as_percent_of_their_mean_size": 5.6}, "CCSD(T) against ωB97M-V": {"on_each_member's_sign": {"agree": 4, "disagree": 0}, "on_each_pair's_order": {"agree": 5, "disagree": 0, "too_close_to_tell": 1}, "mean_difference": 0.25, "mean_absolute_difference_as_percent_of_the_mean_size": 0.3, "mean_absolute_difference_in_changes_between_members_as_percent_of_their_mean_size": 12.1}}}, {"quantity": "the length of the bond that breaks, in Å", "methods_and_checks": ["Relaxed in PBE0-D3(BJ), in the DFT code. On 33 measured gas-phase bond lengths, PBE0-D3(BJ) is off by a mean of 0.009 Å (0.5%), and passes the marks that were set beforehand."], "members": [{"member": "BH2Br (Z = H)", "PBE0-D3(BJ)": 1.889}, {"member": "BMe2Br (Z = Me)", "PBE0-D3(BJ)": 1.935}, {"member": "BCl2Br (Z = Cl)", "PBE0-D3(BJ)": 1.898}, {"member": "BBr3 (Z = Br)", "PBE0-D3(BJ)": 1.894}]}]}